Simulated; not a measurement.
{"formula": "Ti2O3", "space_group": "C2/m", "property": "magnetic ground state among collinear orders", "method": {"name": "r²SCAN+U (U = 1.4 eV on Ti)", "program": "dft", "known_error": "On oxides and halides with a U in our tests, it told rightly whether a magnet has a net moment or is an antiferromagnet in 158 of 184, missed measured ordered moments by 0.3 μB on average, and gave an order to 10 of 11 that really have none. Its competing phases and elements may have used any of our builds. Put on one zero, their energies agreed within 0.13 meV per atom in nine of ten, but about one magnetic run in fifty ended in another state."}, "notes": ["The moments are spins alone, and a site's is that within a sphere whose radius is about 0.4 of its atom's shortest bond.", "A label such as Ti1 counts that element's sites, in the structure's order.", "A U can give moments to a compound with one d electron that really has none, as it does the metal SrVO₃, and VO₂, whose ions really pair."], "caution": "Some of these results are doubtful; see the notes after them.", "values": {"magnetic_order": "antiferromagnetic", "kind_of_order_is_decided_in_this_method": true, "net_moment_μB_per_formula_unit": 0.0, "site_moments_μB": {"Ti1": [0.63, -0.63], "Ti2": [0.62, -0.62]}, "list_of_orders": [{"order": "spins opposed in all of the Ti1–Ti2 pairs at 2.87 Å, all of the Ti1–Ti1 pairs at 3.13 Å, none of the Ti1–Ti2 pairs at 4.25 Å, all of the Ti1–Ti1 pairs at 4.44 Å and all at 4.47 Å", "energy_meV_per_magnetic_atom": -24}, {"order": "spins opposed in all of the Ti1–Ti2 pairs at 2.87 Å, all of the Ti1–Ti1 pairs at 3.13 Å, none of the Ti1–Ti2 pairs at 4.25 Å, none of the Ti1–Ti1 pairs at 4.44 Å and all at 4.47 Å", "energy_meV_per_magnetic_atom": -24}, {"order": "spins opposed in all of the Ti1–Ti2 pairs at 2.87 Å, all of the Ti1–Ti1 pairs at 3.13 Å, none of the Ti1–Ti2 pairs at 4.25 Å, all of the Ti1–Ti1 pairs at 4.44 Å and none at 4.47 Å", "energy_meV_per_magnetic_atom": -24}, {"order": "the ground state's order (spins opposed in all of the Ti1–Ti2 pairs at 2.87 Å, all of the Ti1–Ti1 pairs at 3.13 Å, none of the Ti1–Ti2 pairs at 4.25 Å, none of the Ti1–Ti1 pairs at 4.44 Å and none at 4.47 Å)", "energy_meV_per_magnetic_atom": -24}, {"order": "spins opposed in none of the Ti1–Ti2 pairs at 2.87 Å, all of the Ti1–Ti1 pairs at 3.13 Å, all of the Ti1–Ti2 pairs at 4.25 Å, all of the Ti1–Ti1 pairs at 4.44 Å and all at 4.47 Å", "energy_meV_per_magnetic_atom": -22}, {"order": "parallel spins", "energy_meV_per_magnetic_atom": 0}]}, "structure": {"cell": {"a": 11.485, "b": 3.039, "c": 6.629, "beta": 106.42}, "sites": [["Ti", "4i", 0.1422, 0, 0.3242], ["Ti", "4i", 0.3542, 0, 0.1769], ["O", "4i", 0.162, 0, 0.0397], ["O", "4i", 0.2058, 0, 0.6373], ["O", "4i", 0.4759, 0, 0.7098]], "relaxed_in": "r²SCAN+U (U = 1.4 eV on Ti)", "starting_structure": "a calculated one from the Open Quantum Materials Database"}, "ground_state": {"method": "r²SCAN+U", "program": "dft", "energy_above_hull_meV_per_atom": 9}, "notes_on_the_results": {"notes": ["By their coarse meshes of k-points, the list's energies can be several meV off.", "The crystal lies 9 meV per atom above another structure of this formula, one from OQMD in space group Immm.", "Spins are opposed in all of the Ti1–Ti2 pairs at 2.87 Å and in all of the Ti1–Ti1 pairs at 3.04 Å.", "This is the lowest state found from 27 collinear starts. The list's distances and energies, per Ti, are from rougher runs with fewer k-points, on the structure relaxed from parallel spins. With the two compared states relaxed and with the full k-points, this state lies 43 meV per Ti below parallel spins. The order that is lowest in the list has no final run to set against this one, so the pattern of the opposed spins is in doubt. The list leaves out further states, from −22 up.", "The electrons with a U may settle in several states, and this is the lowest that a search found in this cell. A run that starts from free atoms' orbitals, with high parallel spins, ends instead in a metal. That lies 3 meV per atom above the lowest state that a search of the orbitals finds, with both on a starting guess that a learned potential had relaxed and DFT hadn't."]}}